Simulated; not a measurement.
{"formula": "C9H21Cl2N3OPt", "space_group": "P-1", "property": "orbital make-up of the electronic states", "method": {"name": "r²SCAN+rVV10, with Löwdin's projections of the states", "program": "our DFT code", "known_error": "In our tests on 61 crystals, our DFT code and VASP agreed within 0.05 eV on a centre and 1 point on a share nine times in ten, but another choice of orbitals often changes a share by 10 to 60% of itself, and typically moves a centre by 0.1 eV, or by 0.3 for an early metal's d and 0.7 for a metal's p."}, "notes": ["Our DFT code projects the states on free atoms' orbitals, made orthogonal by Löwdin's method, and our own script averages over energy, so counts and shares are approximate.", "A shell's centre is the mean energy of the middle 80% of its filled states, over all its element's atoms, and its marks are the means around their 10% and 90% points. Its count includes its share of the bonds, so a formally empty shell has one too.", "What a shell has below the lowest energy that is counted, as in the 2s bands of N, O and F, is left out, so its count can be short.", "Energies are from the valence-band top, and states are counted down to −12 eV. A shell may have gaps between its marks, so its centre is a mean and needn't be a level. Weight in a distant band can pull a mark far out, and the centre too.", "The shares of the highest filled and the lowest empty state are means over any states that are degenerate with them. Those within 0.3 eV can differ, since a flatter band nearby can outweigh that state.", "The rest of the states lies in shells that aren't named, such as most elements' outer s, or in no orbital, as between the atoms. Most metals' empty p shells aren't projected on, so their neighbours' counts and shares take in part of that weight.", "These states are calculated without spin–orbit coupling, which would split Pt 5d.", "The remaining notes are on the crystal's structure and ground state.", "In a crystal of molecules, the gap in r²SCAN+rVV10 was typically 35 to 45% narrower than by G₀W₀ in our tests.", "With spin–orbit coupling a gap in r²SCAN+rVV10 is usually too narrow, so it needn't be nearer the real one than the gap without."], "values": {"filled_shells": {"N 2p": {"electrons_per_atom": 3.6, "centre_eV": -6.28, "lower_mark_eV": -9.0, "upper_mark_eV": -1.8}, "H 1s": {"electrons_per_atom": 0.6, "centre_eV": -5.78, "lower_mark_eV": -9.6, "upper_mark_eV": -2.6}, "Pt 5d": {"electrons_per_atom": 8.6, "centre_eV": -1.64, "lower_mark_eV": -5.3, "upper_mark_eV": -0.2}, "C 2p": {"electrons_per_atom": 2.9, "centre_eV": -5.48, "lower_mark_eV": -9.1, "upper_mark_eV": -2.8}, "O 2p": {"electrons_per_atom": 4.7, "centre_eV": -3.61, "lower_mark_eV": -7.4, "upper_mark_eV": -1.2}, "Cl 3p": {"electrons_per_atom": 5.5, "centre_eV": -2.64, "lower_mark_eV": -4.5, "upper_mark_eV": -0.8}}, "shares_within_0.3_eV_of_the_valence_band_top_percent": {"Pt 5d": 76, "N 2p": 4, "C 2p": 3, "Cl 3p": 2, "H 1s": 1, "the rest": 14}, "shares_within_0.3_eV_of_the_conduction_band_bottom_percent": {"Pt 5d": 47, "N 2p": 18, "Cl 3p": 18, "H 1s": 3, "C 2p": 2, "the rest": 13}, "shares_of_the_highest_filled_state_percent": {"Pt 5d": 76, "N 2p": 4, "C 2p": 3, "Cl 3p": 2, "H 1s": 1, "the rest": 14}, "shares_of_the_lowest_empty_state_percent": {"Pt 5d": 47, "N 2p": 18, "Cl 3p": 16, "H 1s": 3, "C 2p": 2, "the rest": 14}}, "structure": {"cell": {"a": 7.468, "b": 8.198, "c": 11.813, "alpha": 69.81, "beta": 83.62, "gamma": 85.17}, "sites": [["N", "2i", 0.0938, 0.2313, 0.3164], ["N", "2i", 0.2706, 0.8103, 0.5528], ["N", "2i", 0.3892, 0.8821, 0.9403], ["H", "2i", 0.034, 0.6118, 0.5279], ["H", "2i", 0.0443, 0.455, 0.0946], ["H", "2i", 0.0601, 0.3714, 0.8627], ["H", "2i", 0.1058, 0.4113, 0.6315], ["H", "2i", 0.1578, 0.4882, 0.2758], ["H", "2i", 0.1813, 0.2174, 0.2457], ["H", "2i", 0.1685, 0.2018, 0.3893], ["H", "2i", 0.2597, 1.0972, 0.9782], ["H", "2i", 0.1246, -0.0136, 0.9156], ["H", "2i", 0.221, 0.7209, 0.8177], ["H", "2i", 0.2346, 0.8421, 0.4661], ["H", "2i", 0.2189, 0.7131, 0.0717], ["H", "2i", 0.2928, 0.5167, 0.9167], ["H", "2i", 0.2944, 0.1187, 0.8214], ["H", "2i", 0.4464, 0.6327, 0.0581], ["H", "2i", 0.3974, 0.854, 0.5441], ["H", "2i", 0.3672, 0.571, 0.5412], ["H", "2i", 0.3907, 0.4124, 0.7478], ["H", "2i", 0.3875, 0.7923, 0.1297], ["H", "2i", 0.4894, 0.6114, 0.7192], ["H", "2i", 0.475, 0.0244, 0.2268], ["Pt", "2i", 0.0953, 0.9529, 0.6319], ["C", "2i", 0.035, 0.4187, 0.2842], ["C", "2i", 0.0484, 0.5137, 0.8365], ["C", "2i", 0.0922, 0.5511, 0.6146], ["C", "2i", 0.2345, 0.5816, 0.8305], ["C", "2i", 0.2601, 0.0298, 0.9127], ["C", "2i", 0.2791, 0.6171, 0.6058], ["C", "2i", 0.3599, 0.7467, 0.0569], ["C", "2i", 0.3603, 0.5522, 0.7273], ["C", "2i", 0.4775, 0.1346, 0.1409], ["O", "2i", 0.3659, 0.2593, 0.1236], ["Cl", "2i", 0.109, 0.8789, 0.2855], ["Cl", "2i", 0.3108, 0.1653, 0.5671]], "relaxed_in": "r²SCAN+rVV10", "starting_structure": "a measured one from the Crystallography Open Database"}, "ground_state": {"method": "r²SCAN+rVV10", "program": "our DFT code", "energy_above_hull_meV_per_atom": 121, "magnetic_order": "none"}, "notes_on_the_results": {"notes": ["The remaining notes are on the crystal's structure and ground state.", "Its volume ends 7% smaller than in the measured structure from which it began. The calculation leaves out thermal and zero-point expansion."]}, "run_times": {"this_property": ["Our DFT code, r²SCAN+rVV10 single point with density of states (74 atoms, 48 k-points, 320-point k-mesh for the density of states): 2.9 min on 16 vCPUs (AMD EPYC)."]}}